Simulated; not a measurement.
{"formula": "ZrTi2C2", "space_group": "R-3m", "property": "phonon-limited electrical resistivity", "method": {"name": "An attempt at harmonic phonons and their coupling to the electrons by linear response in r²SCAN, without spin–orbit coupling, and then at the Boltzmann equation, whose result our own script scales to the converged plasma energy", "program": "dft", "known_error": "In our tests, several metals that have been made had an imaginary phonon in PBEsol, and of the 48 that didn't, three had one in r²SCAN."}, "notes": ["The DFT code relaxed the crystal again in r²SCAN, where its volume is the same. Linear response gave its harmonic phonons and their coupling to the electrons, on a mesh that stands for a supercell 12 Å wide. The electrons' smearing of 0.4 eV, with which the phonons were calculated, can hide a weak charge-density wave. For the sums over the Fermi surface, the phonons and their coupling were interpolated onto a much denser mesh."], "caution": "Some of these results are doubtful; see the notes after them.", "structure": {"cell": {"a": 3.184, "c": 22.965}, "sites": [["Zr", "3a", 0, 0, 0], ["Ti", "6c", 0, 0, 0.2246], ["C", "6c", 0, 0, 0.3973]], "relaxed_in": "r²SCAN", "starting_structure": "a calculated one from the Alexandria database"}, "values": {"resistivity_300K_microohm_cm": null}, "ground_state": {"method": "r²SCAN", "program": "dft", "energy_above_hull_meV_per_atom": 96, "magnetic_order": "none"}, "notes_on_the_results": {"notes": ["No value is given. In r²SCAN it has an imaginary harmonic phonon, of 1.8i meV at q = (0, 0, 1) in the reciprocal axes of the cell that is given, which is small enough to be an error of the meshes or the functional. Over the two modes of that frequency, C has 41% of the atoms' mean square displacement, Ti 39% and Zr 20%. That displacement is 100% in the plane of a and b. C moves almost rigidly with its nearest neighbours (Ti). There were 5 runs, in which the phonons' mesh, the k-points and the Fermi surface's mesh stood for supercells of the following widths. At 12, 36 and 96 Å, some phonons came out imaginary between the calculated wavevectors, and λ was 0.26. At 15, 30 and 120 Å, some phonons came out imaginary between the calculated wavevectors. At 17, 33 and 99 Å, the same happened. At 20, 40 and 119 Å, the same happened. At 22, 44 and 132 Å, a calculated phonon was imaginary, at 1.8i meV. No larger mesh was tried, by our limits on a calculation's memory and time. The last run that gave numbers is the one at 12, 36 and 96 Å.", "The run's numbers follow all the same. They may be far off.", "By the Boltzmann equation, phonons give a perfect crystal 26.7 μΩ cm at 300 K, as the inverse of its mean conductivity. It is 23.0 in the plane of a and b, and 39.4 along c.", "Carriers, in r²SCAN: a plasma energy of 3.22 eV, 0.47 states per eV per atom at the Fermi level, and a root mean square speed of 0.34 × 10⁶ m/s. The plasma energy is a root mean square over directions. It is 3.44 in the plane of a and b, and 2.71 along c. The density of states is averaged over much less than 0.1 eV, and a mean over that range differs from it.", "Scattering: λ = 0.26, and λ_tr = 0.27 with each collision counted by how much it turns the current. Half of λ_tr comes from phonons under 31.1 meV. The lifetime, by Drude's formula, is 17.7 fs.", "In μΩ cm, the resistivity is 1207 λ_tr over the square of the plasma energy in eV, times 0.81 for how fully 300 K excites the phonons, and times 1.06 for the rest: the current favours the states that scatter least, and the bands change within kT of the Fermi level. With only the temperature and the phonons' excitation changed, as in Ziman's formula, it rises by 0.454% per K at 300 K, and falls to 2.07 μΩ cm at 77 K, where that formula errs high. Half of the resistivity at 77 K comes from phonons under 23.1 meV.", "The mean free path, weighted by the current, is 7.22 nm. A square wire 8 nm wide along the best of three directions at right angles would have 37.9 μΩ cm, if its walls scatter every electron diffusely. Wires in other directions may differ: in our two tests on cubic metals, they gave up to 7% more in NiAl, and about twice as much in ReO₃.", "By Drude's formula, the resistivity is scaled from the plasma energy on the Fermi surface's mesh to the converged one. The mean free path isn't scaled, and its change with the mesh isn't given. With an eighth of the points on the mesh for the Fermi surface, the resistivity comes out within 1%, and the wire's differs by under 1%. The full mesh's density of states is within 3% of the converged one. These numbers are from the run at 12, 36 and 96 Å. At q = (0, 0, 1.5) and q = (0.5, 0, 0.5) in the reciprocal axes of the cell that is given, where a distortion would double the primitive cell, the phonons are merely interpolated, so an instability there could be missed. The usual correction of the interpolated phonons, from a finer mesh of k-points, couldn't be had, so they are interpolated plainly, which can put λ a fifth or more off."]}, "run_times": {"this_property": ["r²SCAN single point, 2 runs (5 atoms): 6 s (144 k-points) and 14 s (1,728 k-points) on 4 vCPUs (Intel Xeon).", "r²SCAN relaxation (5 atoms, 722 k-points, 3 steps): 15 s on 4 vCPUs (Intel Xeon).", "r²SCAN DFPT electron–phonon coupling with its ground state, Boltzmann resistivity and Eliashberg equations (5 atoms, 675 k-points, 25-point q-mesh, 12,800-point fine k- and q-mesh): 21 min on 60 vCPUs (Intel Xeon).", "r²SCAN DFPT electron–phonon coupling with its ground state, Boltzmann resistivity and Eliashberg equations, completed despite an imaginary phonon, 4 runs (5 atoms): from 24 min (512 k-points, 64-point q-mesh, 13,824-point fine k- and q-mesh) to 53 min (392 k-points, 49-point q-mesh, 25,088-point fine k- and q-mesh) on 60 vCPUs (Intel Xeon), summing to 2.9 h.", "Together these used 195 vCPU-hours."]}}